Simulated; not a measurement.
{"formula": "OsSi4As4", "space_group": "P1", "property": "band gap", "method": {"name": "HSE06, without phonons or spin–orbit coupling, but for the values that name the coupling", "program": "dft", "known_error": "In our tests on 13 compounds of Ru, Rh or Os without moments, to which it gave under 2.3 eV, HSE06's gap was always wider than the measured one, by 0.35 eV on average."}, "notes": ["HSE06's band edges were sought on its k-mesh, at points where the ground state's bands lie at or near their edges, and where its own levels pointed to a narrower gap. So a place that symmetry doesn't fix is usually taken from those bands, and is only rough.", "The change that spin–orbit coupling makes to the gap is from HSE06 made self-consistent with it.", "Coordinates of k are in the reciprocal axes of the conventional cell."], "structure": {"cell": {"a": 5.151, "b": 5.87, "c": 6.417, "alpha": 85.43, "beta": 68.35, "gamma": 70.55}, "sites": [["Os", "1a", 0, 0, 0], ["Si", "1a", 0.2392, 0.3604, 0.4368], ["Si", "1a", 0.3508, 0.6162, 0.8889], ["Si", "1a", 0.6836, 0.7941, 0.2245], ["Si", "1a", 0.8517, 0.9835, 0.7005], ["As", "1a", 0.1651, 0.0277, 0.3237], ["As", "1a", 0.3441, 0.2405, 0.7655], ["As", "1a", 0.6269, 0.4272, 0.1253], ["As", "1a", 0.7666, 0.6578, 0.5692]], "relaxed_in": "r²SCAN", "starting_structure": "a calculated one from the Alexandria database"}, "values": {"band_gap_eV": 2.0, "gap_type": "indirect", "valence_top_at": "Γ", "conduction_bottom_at": "near k = (0.09, 0.37, 0.51)", "least_direct_gap_eV": 2.29, "least_direct_gap_at": "near k = (−0.27, 0.01, 0.01)", "band_gap_with_spin_orbit_eV": 1.81, "least_direct_gap_with_spin_orbit_eV": 2.2}, "ground_state": {"method": "r²SCAN", "program": "dft", "energy_above_hull_meV_per_atom": 36, "band_gap_eV": 1.53, "band_gap_with_spin_orbit_eV": 1.38, "magnetic_order": "none"}, "run_times": {"this_property": ["HSE06 single point with band energies, 2 runs (9 atoms): 16 s (36 k-points, bands at 4 k-points) and 44 s (75 k-points, bands at 13 k-points) on 16 vCPUs (Intel Xeon).", "HSE06+SOC single point with band energies (9 atoms, 36 k-points, bands at 4 k-points): 2.4 min on 16 vCPUs (Intel Xeon).", "Together these used 54 vCPU-minutes."]}}